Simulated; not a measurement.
{"formula": "PaH2Cl2", "space_group": "R-3m", "property": "band gap", "method": {"name": "HSE06, without phonons or spin–orbit coupling", "program": "dft", "known_error": "We have no test on such magnets, and in our tests on four magnetic dioxides of actinides HSE06 missed the measured gap by 0.3 eV on average."}, "notes": ["HSE06 with spin–orbit coupling isn't set up here for magnets.", "Spin–orbit coupling, which is left out, splits a partly filled f shell, and may change this gap markedly.", "The remaining notes are on the crystal's structure and ground state.", "Few compounds of Pa have been made, so a missing competing phase is likelier than usual.", "A partly filled 5f shell has several states in r²SCAN, and a calculation can end in one that is up to 0.1 eV per atom above the lowest, with another gap and another ranking of the magnetic orders. In our tests, r²SCAN's volumes for metals with moments on uranium, plutonium or americium ran from 6% too small to 15% too large.", "The ground state's moments on protactinium are the spins alone, without the orbital moments that spin–orbit coupling brings. The real moments on protactinium, and their order, may be quite different, and in many such metals they vanish.", "DFT can miss strong correlation in the 5f bands of protactinium, so the real states at the Fermi level may be quite different.", "Without a U, r²SCAN+rVV10 can turn an insulating oxide or halide with moments into a metal.", "r²SCAN+rVV10 can give a metal moments that are too large, or that the real one lacks, and can choose the wrong order."], "caution": "The crystal's structure or ground state is in some doubt; see the notes after the results.", "values": {"band_gap_eV": 1.01, "gap_type": "direct", "valence_top_at": "Γ", "conduction_bottom_at": "Γ", "least_direct_gap_eV": 1.01, "band_gap_with_spin_orbit_eV": null, "sizes_of_the_largest_moments_within_atomic_spheres_μB": {"Pa": 0.7}}, "structure": {"cell": {"a": 3.686, "c": 21.009}, "sites": [["Pa", "3a", 0, 0, 0], ["H", "6c", 0, 0, 0.3545], ["Cl", "6c", 0, 0, 0.2373]], "relaxed_in": "r²SCAN+rVV10", "starting_structure": "a calculated one from the Alexandria database"}, "ground_state": {"method": "r²SCAN+rVV10", "program": "dft", "energy_above_hull_meV_per_atom": 0, "band_gap_eV": 0.0, "band_gap_with_spin_orbit_eV": 0.0, "magnetic_order": "ferromagnetic", "kind_of_order_is_decided_in_this_method": false}, "notes_on_the_results": {"notes": ["Both edges belong to the majority spin.", "The structure was relaxed as a metal's, since r²SCAN+rVV10 leaves it no gap.", "The remaining notes are on the crystal's structure and ground state.", "The magnetic order is undecided, since the lowest states are too close to rank with confidence.", "Spin–orbit coupling takes the ground state's density of states at the Fermi level from 0.10 to 0.13 per eV per atom."]}, "run_times": {"this_property": ["HSE06 single point with band energies, 3 runs (5 atoms, 256 k-points, spin-polarised): from 85 s (bands at 3 k-points) to 3.2 min (bands at 1 k-point) on 16 vCPUs, summing to 6.2 min.", "PBEsol+U single point, 2 runs (5 atoms, 32 k-points, spin-polarised): 4 s each on 4 vCPUs (AMD EPYC).", "PBEsol+U search for the lowest filling of the orbitals (5 atoms, 32 k-points, spin-polarised, light settings): 8 s on 4 vCPUs (AMD EPYC).", "Together these used 1.7 vCPU-hours."]}}